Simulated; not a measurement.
{"formula": "KAgCd2Br6", "space_group": "C2/c", "property": "Bader charges", "method": {"name": "r²SCAN+rVV10, with Bader's analysis of the density", "program": "our DFT code", "known_error": "In our tests on over 100 crystals, our DFT code's and VASP's mean charges of an element differed by 0.01 e in the median, and by about 0.3 e at most, in perchlorates, where our DFT code's match a calculation with all the electrons."}, "notes": ["Sites are numbered by element in the order of the structure's list, and are given only where an element's atoms differ by 0.05 e or more.", "A Bader charge is not an oxidation state: in a salt it's usually smaller, and in an alloy it also counts how the atoms share the space.", "Our own script averages the atoms' charges, and gives any maximum of the density on a bond between two like atoms of a non-metal or metalloid to those atoms.", "The remaining notes are on the crystal's structure and ground state.", "r²SCAN+rVV10 puts Cu's and Ag's filled d levels too high, so such a compound's gap is typically 1 to 2 eV too narrow, and can close."], "structure": {"cell": {"a": 14.432, "b": 12.356, "c": 7.815, "beta": 109.88}, "sites": [["K", "4e", 0, 0.1434, 0.25], ["Ag", "4e", 0, 0.7832, 0.25], ["Cd", "8f", 0.1883, 0.4338, 0.2253], ["Br", "8f", 0.1213, 0.0599, 0.6511], ["Br", "8f", 0.1164, 0.4066, 0.4952], ["Br", "8f", 0.1389, 0.2494, 0.0591]], "relaxed_in": "r²SCAN+rVV10", "starting_structure": "a calculated one from the Alexandria database"}, "values": {"mean_charges_e": {"K": 0.84, "Ag": 0.5, "Cd": 1.04, "Br": -0.57}, "charges_of_unlike_sites_e": {"Br1": -0.6, "Br2": -0.55, "Br3": -0.55}, "mean_basin_volumes_Å3": {"K": 21.0, "Ag": 24.3, "Cd": 21.3, "Br": 39.2}}, "ground_state": {"method": "r²SCAN+rVV10", "program": "our DFT code", "energy_above_hull_meV_per_atom": 93, "magnetic_order": "none"}, "run_times": {"this_property": ["Our DFT code, r²SCAN+rVV10 single point with Bader charges (20 atoms, 60 k-points): 21 s on 16 vCPUs (Intel Xeon)."]}}